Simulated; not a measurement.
{"formula": "NaMnAs2O7", "space_group": "C2", "property": "band gap", "method": {"name": "HSE06, without phonons or spin–orbit coupling", "program": "dft", "known_error": "In our tests on 44 magnetic insulators of 3d metals, HSE06 missed the measured gap, mostly an edge of absorption, by 0.7 eV on average, and was usually too wide."}, "notes": ["Whether the gap is direct is judged in the zone of the magnetic cell, which is twice as large as the crystal's primitive cell and folds its bands.", "The remaining notes are on the crystal's structure and ground state.", "r²SCAN+U can choose the wrong magnetic order, or give one to a crystal that really has none."], "structure": {"cell": {"a": 6.714, "b": 8.578, "c": 4.71, "beta": 98.91}, "sites": [["Na", "2a", 0, 0, 0], ["Mn", "2a", 0, 0.6179, 0], ["As", "4c", 0.2232, 0.2796, 0.4152], ["O", "2b", 0, 0.1963, 0.5], ["O", "4c", 0.1218, 0.7924, 0.2725], ["O", "4c", 0.1797, 0.4468, 0.2423], ["O", "4c", 0.2215, 0.6292, 0.7949]], "relaxed_in": "r²SCAN+U (U = 1.7 eV on Mn)", "starting_structure": "a calculated one from the Alexandria database"}, "values": {"band_gap_eV": 2.4, "gap_type": "indirect", "least_direct_gap_eV": 2.93, "sizes_of_the_largest_moments_within_atomic_spheres_μB": {"Mn": 3.34}}, "ground_state": {"method": "r²SCAN+U", "program": "dft", "energy_above_hull_meV_per_atom": 0, "band_gap_eV": 0.97, "magnetic_order": "antiferromagnetic"}, "run_times": {"this_property": ["HSE06 single point with band energies (22 atoms, 3×3×3 k-mesh, bands at 6 k-points, spin-polarised): 76 s on 16 vCPUs (Intel Xeon)."]}}